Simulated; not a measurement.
{"title": "an adsorbed PtCl₃ taking Cl from the terrace, and leaving as PtCl₄, on Pt(111) with 1 Cl on the cell's terrace", "sort": "a metal adatom's uptake of a ligand, and its desorption", "process": "chemical etching, by neutral molecules or atoms in a vacuum, with no ions, light or solvent", "equation": "*PtCl₃ + *Cl → PtCl₄(g)", "notation": "A star marks an atom or group that is bound to the metal, and (g) one molecule in the gas. The adatom is written with every ligand that touches it, whether or not that also touches the terrace.", "surface": "Pt(111), with one Pt adatom as *PtCl₃, and 1 further Cl on the terrace in each cell (0.9 per nm²). A learned potential relaxed 240 arrangements, and DFT 3 of the lowest that have just those ligands on the adatom, a further Cl near it and a whole terrace. The lowest that kept those ligands and the terrace in DFT is used, and another form may be lower.", "series": [{"series": "A metal's adatom takes a ligand from the terrace and desorbs (the element that it takes: Cl; the atoms of that element that it already has: 3; its other ligands, which are O atoms: 0; the atoms of that element on the cell's terrace: 1)", "what_changes": "the metal and its face", "here": "Pt on Pt(111)"}, {"series": "A metal's adatom takes a ligand from the terrace and desorbs (the metal and its face: Pt on Pt(111); the atoms of that element that it already has: 3; its other ligands, which are O atoms: 0; the atoms of that element on the cell's terrace: 1)", "what_changes": "the element that it takes", "here": "Cl"}, {"series": "A metal's adatom takes a ligand from the terrace and desorbs (the metal and its face: Pt on Pt(111); the element that it takes: Cl; its other ligands, which are O atoms: 0; the atoms of that element on the cell's terrace: 1)", "what_changes": "the atoms of that element that it already has", "here": 3}, {"series": "A metal's adatom takes a ligand from the terrace and desorbs (the metal and its face: Pt on Pt(111); the element that it takes: Cl; the atoms of that element that it already has: 3; its other ligands, which are O atoms: 0)", "what_changes": "the atoms of that element on the cell's terrace", "here": 1}], "method": {"slab": "The slab was cut from the bulk crystal, with 4 atomic layers. The lowest 2 are held at the bulk's places. For this record DFT relaxed all but the 32 held atoms of the slab's 69 (Pt₆₅Cl₄), in a periodic cell of 11.10 by 11.10 Å at 120° (1.07 nm²) that is 25 Å high.", "dft": "Plane-wave PAW DFT, with a cutoff of 570 eV (around which the plane waves fade out), a 3×3 mesh of k-points centred on Γ, Gaussian smearing of 0.2 eV and a dipole correction. Each gas is one molecule in a box, at the same cutoff. Structures were converged on r²SCAN+rVV10's own forces, to 0.03 eV/Å unless a doubt says otherwise, by our optimiser, in which a learned potential only chooses the next point. Each energy is then a single point with a search for lower electronic states, magnetic ones included. The values in rev-vdW-DF2 and RPBE are such single points on r²SCAN+rVV10's structures, and not those methods' own minima or saddles. RPBE has no dispersion term, so can put a state that dispersion binds, as it does a large adsorbed molecule, far too high.", "search": "Paths were searched with the potential PET-MAD (PET-MAD-S 1.6, learned from r²SCAN without spin), with D3(BJ) added. From 2 choices of reacting atoms it relaxed 96 poses with the bonds half made, tried to climb from 5 of them to saddles, and drove the bonds from 10 other starts, and found 10 paths, repeats included. The choices were of these sorts: with Cl pulled along the terrace; with Cl pulled off the terrace. 3 of the lowest paths were then tried in DFT. The record gives the lowest, preferring those without side reactions. Each saddle has a negative curvature in DFT, and was followed down on both sides. A lower path, or another reaction altogether, may exist. Beside those counts, a second search from 23 new starts, with another learned potential, offered DFT one further path. A further search with the first potential set a terrace's Cl down all around the group, and pulled it in from 7 places where it came to rest. That gave no path, or none that looked clearly better, for DFT to follow. Lastly, a learned potential tried 262 hops, turns and uptakes, in search of a lower route, with any minima that the terrace's symmetry or an exchange of like atoms relates taken as one. That gave none.", "zero_point_terms": "They are harmonic, from the vibrations of 10 atoms at and around the reacting bonds, with all the others held.", "warnings": "The optimiser's points go through the program's interface for dynamics, which can warn of a trajectory's energy whenever the search jumps to an unrelated structure. A real change of electronic state at a given structure shows against its single point, and is then listed as a doubt."}, "known_errors": ["This sort of step hasn't been checked against measurements. In a related check of 14 measured bonds of H, O, Cl and I atoms to metals, r²SCAN+rVV10 overbound by a mean 12% (28% in the four with a halogen), where RPBE erred by 5%.", "In 25 such steps whose site and path were searched again, from other seeds and harder, the barrier moved by a mean 0.09 eV (16%). It fell by 0.1 to 0.2 eV in four, and rose by 0.1 to 0.5 eV in six. ", "Energies are electronic ones, extrapolated to no smearing, with no zero-point, thermal or entropy terms and no spin–orbit coupling. They hold for this slab and coverage, and the slab's size wasn't varied for this case.", "The adatom stands for one that a step edge, an ion or earlier etching has supplied, and the cost of making it isn't included. Real metals often etch through a thicker reacted layer, or as dimers and trimers, which weren't calculated."], "doubts": ["The leaving molecule has an open shell, for which semilocal DFT without spin–orbit coupling is less sure. That bears only on the energies to the gas.", "Some of these results are doubtful; see the notes after them."], "reacting_bonds": {"mechanism_searched": "The adatom binds one more Cl, which may also stay bound to the terrace. The path ends at the adsorbed PtCl₄, if that has a minimum, and the desorption is then given only as an energy.", "bonds_to_form": ["Pt65–Cl69"], "bonds_free_to_break_or_stay": ["Pt51–Cl69", "Pt55–Cl69", "Pt50–Cl69"]}, "outcome": "Three saddles were found on the path. The step's largest rise is from the surface before the step to the products apart. At the path's end the new ligand is on 1 terrace atom.", "values": [{"quantity": "barrier", "definition": "The energy of saddle 3 less that of the surface before the step. It's the path's largest rise from a minimum to a later saddle.", "eV": {"r²SCAN+rVV10": 0.56, "rev-vdW-DF2": 0.48, "RPBE": 0.56}, "agreement": "The slab's 2 methods with dispersion span 0.08 eV, or 14% of r²SCAN+rVV10's value.", "zero_point_term_to_add_eV": {"r²SCAN+rVV10": -0.01}}, {"quantity": "reverse barrier", "definition": "The energy of saddle 3 less that of the path's end. It's the largest such rise on the way back from the path's end, from a minimum that has the new bond, and before any clearly lower one that lacks it.", "eV": {"r²SCAN+rVV10": 0.48, "rev-vdW-DF2": 0.45, "RPBE": 0.3}, "agreement": "The slab's 2 methods with dispersion span 0.03 eV, or 6% of r²SCAN+rVV10's value.", "zero_point_term_to_add_eV": {"r²SCAN+rVV10": -0.01}}, {"quantity": "largest rise", "definition": "Each method's own largest rise from one state to a later one, between the reactants and the products, among the states that it calculated. In r²SCAN+rVV10 it's from the surface before the step to the products apart.", "eV": {"r²SCAN+rVV10": 4.96, "rev-vdW-DF2": 4.2, "RPBE": 2.34}, "agreement": "The slab's 2 methods with dispersion span 0.76 eV, or 15% of r²SCAN+rVV10's value.", "zero_point_term_to_add_eV": {"r²SCAN+rVV10": -0.02}}, {"quantity": "reaction energy", "definition": "The energy of the products apart less that of the surface before the step. It's negative where the step releases energy. The surface after was relaxed from this path's end, and may not be in its lowest form.", "eV": {"r²SCAN+rVV10": 4.96, "rev-vdW-DF2": 4.2, "RPBE": 2.34}, "agreement": "The slab's 2 methods with dispersion agree on the sign, and span 0.76 eV, or 15% of r²SCAN+rVV10's value. RPBE, without dispersion, has the same sign as r²SCAN+rVV10.", "zero_point_term_to_add_eV": {"r²SCAN+rVV10": -0.02}}, {"quantity": "reaction energy before anything leaves", "definition": "The energy of the path's end less that of the surface before the step. The path's end may not be the adsorbed product's lowest form.", "eV": {"r²SCAN+rVV10": 0.07, "rev-vdW-DF2": 0.03, "RPBE": 0.27}, "agreement": "The slab's 2 methods with dispersion agree on the sign, and span 0.04 eV. RPBE, without dispersion, has the same sign as r²SCAN+rVV10.", "zero_point_term_to_add_eV": {"r²SCAN+rVV10": 0.0}}, {"quantity": "desorption energy of what leaves", "definition": "The energy of the products apart less that of the path's end. It includes the surface's relaxation afterwards, and no barrier to it was searched for. The path's end may not be the adsorbed product's lowest form.", "eV": {"r²SCAN+rVV10": 4.88, "rev-vdW-DF2": 4.17, "RPBE": 2.07}, "agreement": "The slab's 2 methods with dispersion agree on the sign, and span 0.71 eV, or 15% of r²SCAN+rVV10's value. RPBE, without dispersion, has the same sign as r²SCAN+rVV10.", "zero_point_term_to_add_eV": {"r²SCAN+rVV10": -0.03}}, {"quantity": "reaction energy to the lowest adsorbed product found", "definition": "The energy of the lowest adsorbed product of a separate search, to which no path was calculated, less that of the surface before the step. In it the adatom is on 1 terrace atom, and has Cl at 2.32 Å (on 1 terrace atom), Cl at 2.32 Å (on 1 terrace atom), Cl at 2.32 Å (on 1 terrace atom) and Cl at 2.32 Å (on 1 terrace atom).", "eV": {"r²SCAN+rVV10": 0.01, "rev-vdW-DF2": -0.04, "RPBE": 0.19}, "agreement": "The slab's 2 methods with dispersion lie on both sides of zero, and span 0.05 eV."}, {"quantity": "desorption energy from the lowest adsorbed product found", "definition": "The energy of the products apart less that of this adsorbed product. No barrier to it was searched for.", "eV": {"r²SCAN+rVV10": 4.95, "rev-vdW-DF2": 4.24, "RPBE": 2.14}, "agreement": "The slab's 2 methods with dispersion agree on the sign, and span 0.71 eV, or 14% of r²SCAN+rVV10's value. RPBE, without dispersion, has the same sign as r²SCAN+rVV10."}], "rate_constants": {"about": "log₁₀ of rates in s⁻¹ over one saddle at one site, by harmonic transition-state theory. Each takes its method's energies, and r²SCAN+rVV10's quantum vibrations of the atoms that the zero-point terms cover, with those under 50 cm⁻¹ raised to that. The spread is that of the methods with dispersion. It isn't the whole error, since tunnelling, other paths, anharmonic motion and the other atoms' entropy are left out. None is given where a barrier is too low for the theory, or from a molecule that the method binds by under 3kT. They haven't been checked against measurements, and aren't rates of growth or etching.", "tables": [{"of": "From the surface before the step over saddle 3. The products lie above this saddle, so the whole step can be far slower.", "rates": [{"celsius": 25, "log10_per_second": {"r²SCAN+rVV10": 3.3, "rev-vdW-DF2": 4.6, "RPBE": 3.2}, "spread_in_decades": 1.3}, {"celsius": 250, "log10_per_second": {"r²SCAN+rVV10": 7.3, "rev-vdW-DF2": 8.1, "RPBE": 7.3}, "spread_in_decades": 0.8}, {"celsius": 600, "log10_per_second": {"r²SCAN+rVV10": 9.5, "rev-vdW-DF2": 9.9, "RPBE": 9.4}, "spread_in_decades": 0.4}]}, {"of": "Backwards from the path's end over saddle 3.", "rates": [{"celsius": 25, "log10_per_second": {"r²SCAN+rVV10": 4.9, "rev-vdW-DF2": 5.5, "RPBE": 8.0}, "spread_in_decades": 0.6}, {"celsius": 250, "log10_per_second": {"r²SCAN+rVV10": 8.4, "rev-vdW-DF2": 8.8, "RPBE": 10.2}, "spread_in_decades": 0.4}, {"celsius": 600, "log10_per_second": {"r²SCAN+rVV10": 10.3, "rev-vdW-DF2": 10.5, "RPBE": 11.3}, "spread_in_decades": 0.2}]}]}, "states": {"about": "All of these are r²SCAN+rVV10's, unless a key names another method. An atom's number is its place in the cell, and a bonded neighbour is any atom within about 1.3 times the sum of the covalent radii, which at a saddle can be a mere contact. Energies count from the surface before the step, with any arriving gas far away. An imaginary wavenumber is from DFT's curvature along a direction that the optimiser's model gave, so its size is a lower limit. Atoms' moments are Hirshfeld's. Where a molecule has no bound empty level, its LUMO is a state of its box. A d band's centre is taken from 10 eV below the Fermi level to 5 eV above. The dipole is the whole cell's, and is positive where its positive end is on top.", "in_order": [{"state": "the surface before the step", "is": "a minimum", "energy_eV": 0.0, "lengths_Å": {"Pt65–Cl69": 4.48, "Pt51–Cl69": 2.47, "Pt55–Cl69": 2.46, "Pt50–Cl69": 2.47}, "bonded_neighbours_Å": {"Pt50": "Cl69 2.47, 9 Pt at 2.69 to 2.97", "Pt51": "Cl69 2.47, 9 Pt at 2.66 to 2.97", "Pt55": "Cl69 2.46, 9 Pt at 2.69 to 2.97", "Pt65": "Cl66 2.27, Cl67 2.29, Cl68 2.29, Pt53 2.67, Pt56 2.67", "Cl69": "Pt55 2.46, Pt50 2.47, Pt51 2.47"}, "bader_charges_e": {"Pt50": 0.06, "Pt51": 0.07, "Pt55": 0.06, "Pt65": 0.54, "Cl69": -0.3}, "work_function_eV": 6.25, "d_band_centres_from_the_fermi_level_eV": {"Pt50": -2.7, "Pt51": -2.72, "Pt55": -2.71, "Pt65": -2.54}, "dipole_e_Å": -0.25}, {"state": "the path's start", "is": "a minimum", "energy_eV": 0.0, "lengths_Å": {"Pt65–Cl69": 4.49, "Pt51–Cl69": 2.47, "Pt55–Cl69": 2.46, "Pt50–Cl69": 2.47}}, {"state": "saddle 1", "is": "a saddle", "energy_eV": 0.24, "lengths_Å": {"Pt65–Cl69": 4.19, "Pt51–Cl69": 3.22, "Pt55–Cl69": 2.29, "Pt50–Cl69": 3.22}, "angles_deg": {"Pt51–Cl69–Pt65": 71, "Pt55–Cl69–Pt65": 88, "Pt50–Cl69–Pt65": 122}, "imaginary_wavenumber_per_cm": 45, "bonded_neighbours_Å": {"Pt50": "9 Pt at 2.73 to 2.82", "Pt51": "9 Pt at 2.72 to 2.83", "Pt55": "Cl69 2.29, 9 Pt at 2.77 to 2.85", "Pt65": "Cl66 2.26, Cl67 2.29, Cl68 2.30, Pt56 2.66, Pt53 2.66", "Cl69": "Pt55 2.29"}, "bader_charges_e": {"Pt50": 0.0, "Pt51": 0.01, "Pt55": 0.14, "Pt65": 0.56, "Cl69": -0.35}, "work_function_eV": 6.44, "dipole_e_Å": -0.37}, {"state": "intermediate 1", "is": "a minimum", "energy_eV": 0.22, "lengths_Å": {"Pt65–Cl69": 4.16, "Pt51–Cl69": 3.68, "Pt55–Cl69": 2.27, "Pt50–Cl69": 3.66}}, {"state": "saddle 2", "is": "a saddle", "energy_eV": 0.25, "lengths_Å": {"Pt65–Cl69": 3.84, "Pt51–Cl69": 3.93, "Pt55–Cl69": 2.3, "Pt50–Cl69": 4.17}, "angles_deg": {"Pt51–Cl69–Pt65": 69, "Pt55–Cl69–Pt65": 99, "Pt50–Cl69–Pt65": 108}, "imaginary_wavenumber_per_cm": 51, "bonded_neighbours_Å": {"Pt50": "9 Pt at 2.73 to 2.81", "Pt51": "9 Pt at 2.71 to 2.81", "Pt55": "Cl69 2.30, 9 Pt at 2.77 to 2.86", "Pt65": "Cl66 2.27, Cl67 2.29, Cl68 2.30, Pt53 2.66, Pt56 2.67", "Cl69": "Pt55 2.30"}, "bader_charges_e": {"Pt50": -0.03, "Pt51": -0.02, "Pt55": 0.14, "Pt65": 0.56, "Cl69": -0.34}, "work_function_eV": 6.44, "dipole_e_Å": -0.37}, {"state": "intermediate 2", "is": "a minimum", "energy_eV": 0.12, "lengths_Å": {"Pt65–Cl69": 3.66, "Pt51–Cl69": 4.13, "Pt55–Cl69": 2.4, "Pt50–Cl69": 4.6}, "other_bonds_since_the_reactants": "Pt60–Cl69 formed"}, {"state": "saddle 3", "is": "a saddle", "energy_eV": 0.56, "lengths_Å": {"Pt65–Cl69": 2.66, "Pt51–Cl69": 3.39, "Pt55–Cl69": 2.71, "Pt50–Cl69": 4.5}, "angles_deg": {"Pt51–Cl69–Pt65": 97, "Pt55–Cl69–Pt65": 134, "Pt50–Cl69–Pt65": 134}, "imaginary_wavenumber_per_cm": 110, "bonded_neighbours_Å": {"Pt50": "9 Pt at 2.73 to 2.82", "Pt51": "9 Pt at 2.68 to 2.83", "Pt55": "9 Pt at 2.71 to 2.86, Cl69 2.71", "Pt65": "Cl66 2.27, Cl67 2.30, Cl68 2.30, Cl69 2.66, Pt53 2.73, Pt56 2.79", "Cl69": "Pt56 2.39, Pt65 2.66, Pt55 2.71"}, "bader_charges_e": {"Pt50": -0.04, "Pt51": -0.02, "Pt55": 0.03, "Pt65": 0.62, "Cl69": -0.34}, "work_function_eV": 6.01, "dipole_e_Å": -0.11, "other_bonds_since_the_reactants": "Pt56–Cl69 formed"}, {"state": "the path's end", "is": "a minimum", "energy_eV": 0.07, "lengths_Å": {"Pt65–Cl69": 2.31, "Pt51–Cl69": 3.76, "Pt55–Cl69": 3.77, "Pt50–Cl69": 5.45}, "bonded_neighbours_Å": {"Pt50": "9 Pt at 2.72 to 2.80", "Pt51": "9 Pt at 2.70 to 2.82", "Pt55": "9 Pt at 2.73 to 2.83", "Pt65": "Cl69 2.31, Cl68 2.31, Cl67 2.31, Cl66 2.34, Pt53 2.65", "Cl69": "Pt65 2.31, Pt56 2.40"}, "bader_charges_e": {"Pt50": -0.04, "Pt51": -0.03, "Pt55": -0.04, "Pt65": 0.67, "Cl69": -0.3}, "work_function_eV": 5.62, "dipole_e_Å": 0.12, "other_bonds_since_the_reactants": "Pt54–Cl66 and Pt56–Cl69 formed, and Pt56–Pt65 parted"}, {"state": "the surface after the step", "is": "a minimum", "bonded_neighbours_Å": {"Pt50": "9 Pt at 2.78 to 2.79", "Pt51": "9 Pt at 2.77 to 2.79", "Pt55": "9 Pt at 2.78 to 2.79"}, "bader_charges_e": {"Pt50": -0.05, "Pt51": -0.05, "Pt55": -0.05}, "work_function_eV": 5.82, "dipole_e_Å": 0.0}, {"state": "the leaving gas", "is": "a molecule of PtCl₄", "lengths_Å": {"Pt65–Cl69": 2.23}, "bonded_neighbours_Å": {"Pt65": "Cl67 2.23, Cl69 2.23, Cl68 2.23, Cl66 2.23", "Cl69": "Pt65 2.23"}, "bader_charges_e": {"Pt65": 0.99, "Cl69": -0.25}, "moments_muB": {"molecule": 2.0, "Pt65": 0.81, "Cl66": 0.3, "Cl67": 0.3, "Cl68": 0.3}, "homo_lumo_gap_eV": {"r²SCAN+rVV10": 0.42}}]}, "structures": {"about": "Positions in Å of the reacting groups and the atoms that hold them, with the vacuum along +z. The minima and saddles are r²SCAN+rVV10's. The slab is periodic in its plane, so two bonded atoms may be printed a cell apart.", "the path's start": "Pt50 4.16 -0.92 12.79; Pt51 2.67 1.62 12.77; Pt52 1.30 4.00 12.85; Pt53 2.75 6.41 12.86; Pt54 1.41 8.79 12.77; Pt55 5.64 1.65 12.80; Pt56 4.16 4.02 12.81; Pt57 5.60 6.44 12.83; Pt65 3.50 5.20 15.12; Cl66 3.56 5.08 17.38; Cl67 5.48 6.36 15.17; Cl68 1.51 4.06 15.18; Cl69 4.16 0.80 14.57", "saddle 1": "Pt50 4.16 -0.82 12.77; Pt51 2.75 1.58 12.76; Pt52 1.32 3.98 12.84; Pt53 2.75 6.42 12.85; Pt54 1.40 8.80 12.78; Pt55 5.58 1.62 12.86; Pt56 4.15 4.01 12.82; Pt57 5.61 6.45 12.83; Pt65 3.49 5.21 15.11; Cl66 3.49 5.19 17.37; Cl67 5.47 6.36 15.16; Cl68 1.52 4.04 15.16; Cl69 4.99 1.30 15.05", "saddle 2": "Pt50 4.16 -0.83 12.80; Pt51 2.76 1.55 12.77; Pt52 1.32 3.96 12.84; Pt53 2.75 6.42 12.85; Pt54 1.39 8.78 12.79; Pt55 5.56 1.57 12.86; Pt56 4.12 4.00 12.81; Pt57 5.61 6.44 12.82; Pt65 3.48 5.21 15.10; Cl66 3.47 5.24 17.37; Cl67 5.47 6.34 15.15; Cl68 1.49 4.07 15.16; Cl69 5.90 2.23 15.03", "saddle 3": "Pt50 4.08 -0.84 12.81; Pt51 2.68 1.52 12.74; Pt52 1.23 3.95 12.86; Pt53 2.64 6.46 12.79; Pt54 1.31 8.80 12.82; Pt55 5.49 1.52 12.83; Pt56 4.05 3.96 12.83; Pt57 5.55 6.44 12.83; Pt65 3.35 5.32 15.17; Cl66 2.34 7.03 16.26; Cl67 5.35 6.44 15.18; Cl68 1.40 4.10 15.21; Cl69 4.75 3.07 14.93", "the path's end": "Pt50 4.10 -0.84 12.81; Pt51 2.73 1.52 12.80; Pt52 1.28 3.93 12.86; Pt53 2.74 6.36 12.65; Pt54 1.33 8.75 12.91; Pt55 5.53 1.53 12.81; Pt56 4.15 3.89 12.86; Pt57 5.54 6.41 12.86; Pt65 2.94 6.03 15.27; Cl66 1.78 8.06 15.29; Cl67 5.00 7.07 15.20; Cl68 1.00 4.78 15.18; Cl69 4.09 4.02 15.25"}, "notes_on_the_results": {"doubts": ["The program warned of the electronic state or energy of the lowest adsorbed product (unconfirmed nonmagnetic state).", "The program warned of the electronic state or energy of the surface before the step (unconfirmed nonmagnetic state).", "The program warned of the electronic state or energy of the path's start (unconfirmed nonmagnetic state).", "The program warned of the electronic state or energy of saddle 1 (unconfirmed nonmagnetic state).", "The program warned of the electronic state or energy of intermediate 1 (unconfirmed nonmagnetic state).", "The program warned of the electronic state or energy of saddle 2 (unconfirmed nonmagnetic state).", "The program warned of the electronic state or energy of intermediate 2 (unconfirmed nonmagnetic state).", "The program warned of the electronic state or energy of saddle 3 (unconfirmed nonmagnetic state).", "The program warned of the electronic state or energy of the path's end (unconfirmed nonmagnetic state).", "The program warned of the electronic state or energy of the surface after the step (unconfirmed nonmagnetic state)."]}, "run_times": ["search for an adatom's site with the learned potential PET-MAD and D3(BJ), 2 runs (69 atoms): 470 to 515 s each on 16 vCPUs (AMD EPYC).", "r²SCAN+rVV10 relaxation, with the learned potential PET-MAD choosing the steps, 8 runs (64 to 69 atoms): 163 to 487 s each on 16 vCPUs (AMD EPYC, Intel Xeon).", "r²SCAN+rVV10 single point, with a search for lower electronic states, 15 runs (64 to 69 atoms): 1,369 to 5,256 s each on 16 vCPUs (AMD EPYC, Intel Xeon).", "r²SCAN+rVV10 relaxations of a molecule in the DFT code, from several shapes and spins (5 atoms): 2,274 s on 8 vCPUs (AMD EPYC).", "search for the step's paths with the learned potential PET-MAD and D3(BJ) (69 atoms): 2,939 s on 16 vCPUs (AMD EPYC).", "starts for a second search with the learned potential PET-MAD and D3(BJ) (69 atoms): 395 s on 8 vCPUs (AMD EPYC).", "searches for saddles and their ends with a learned potential, and not DFT, 6 runs (69 atoms): 62 to 96 s each on one shared H100.", "single points on a second search's paths with the learned potential PET-MAD and D3(BJ) (69 atoms): 38 s on 4 vCPUs (AMD EPYC).", "r²SCAN+rVV10 search for saddles and their ends in the DFT code, with the learned potential PET-MAD choosing the steps (69 atoms): 2,534 s on 16 vCPUs (AMD EPYC).", "r²SCAN+rVV10 relaxation of a molecule in the DFT code, with the learned potential PET-MAD choosing the steps, 2 runs (5 atoms): 366 to 580 s each on 8 vCPUs (AMD EPYC, Intel Xeon).", "r²SCAN+rVV10 single point of a molecule in the DFT code, with a search for lower electronic states, 2 runs (5 atoms): 43 to 52 s each on 8 vCPUs (AMD EPYC).", "rev-vdW-DF2 single point of a molecule in the DFT code, with a search for lower electronic states (5 atoms): 48 s on 8 vCPUs (AMD EPYC).", "RPBE single point of a molecule in the DFT code, with a search for lower electronic states (5 atoms): 296 s on 8 vCPUs (Intel Xeon).", "rev-vdW-DF2 single point, with a search for lower electronic states, 2 runs (69 atoms): 325 to 546 s each on 16 vCPUs (AMD EPYC, Intel Xeon).", "RPBE single point, with a search for lower electronic states, 2 runs (69 atoms): 524 to 589 s each on 16 vCPUs (AMD EPYC, Intel Xeon).", "rev-vdW-DF2 single points on 5 structures in the DFT code, with a search for lower electronic states (69 atoms): 2,935 s on 16 vCPUs (AMD EPYC).", "RPBE single points on 5 structures in the DFT code, with a search for lower electronic states (69 atoms): 8,829 s on 16 vCPUs (Intel Xeon).", "r²SCAN+rVV10 force constants by finite differences in the DFT code, 6 runs (64 to 69 atoms): 1,400 to 9,368 s each on 16 vCPUs (AMD EPYC, Intel Xeon).", "r²SCAN+rVV10 force constants by finite differences in the DFT code (5 atoms): 255 s on 8 vCPUs (AMD EPYC).", "search for paths from an adatom's other sides with the learned potential PET-MAD and D3(BJ) (69 atoms): 802 s on 16 vCPUs (Intel Xeon).", "relaxations with a learned potential, and not DFT (69 atoms): 1 s on one shared H100."]}